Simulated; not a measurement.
{"material": "amorphous La₂₉Hf₂₆Al₂₄Zr₂₁ oxynitride with 6% N", "family": "amorphous high-κ oxides", "design": {"base": "Hf", "second": "Al", "second_percent": 24, "third": "La", "third_percent": 29, "fourth": "Zr", "fourth_percent": 21, "nitrogen": 6}, "nominal_atomic_percent": {"Al": 8.94, "Hf": 9.69, "La": 10.8, "N": 3.76, "O": 58.98, "Zr": 7.82}, "method": "One cell of this glass, which learned potentials quenched from the melt and DFT then relaxed. One cell's values scatter about the glass's. Springs kept the hot anions from pairing. So fast a quench leaves more disorder than a real glass has, and the composition may really crystallise or unmix. VASP then calculated the cells in r²SCAN+rVV10 at one k-point, without spin. A cell counts as relaxed if no force is over 0.15 eV/Å. A learned potential proposes how the ions follow a strain or a field, and directions in which it slides are pinned. That can leave one cell's modulus a fifth too high. The moduli are Voigt's averages, an upper bound. Neighbours are counted within 1.32 times the cation's usual distance to its three nearest anions, and their means are over the cations. The mean bond length averages each kind of bond's median. The formation energy is from the elements' crystals and molecules, whose runs had their own cutoff and k-meshes, with no correction. The electrons' responses are plain r²SCAN's. The spectrum is of independent electrons on a finer mesh, with the empty bands raised by HSE06's shift. Tauc's line is fitted where α is 30,000 to 200,000 per cm, and no gap is given where it ends well below the cells' lowest transitions. The index is at 633 nm, from ε∞ in a finite field, with that spectrum's dispersion.", "check_against_measurements": {"summary": "Against measurements on dense films and bulk glasses of oxides and oxynitrides, this method's mean error, and its root-mean-square error in a change, were: density 1% low and 5% (45 cases); Young's modulus 18% low and 21% (29 cases); index 1% high and 3% (34 cases); dielectric constant κ 3% low and 37% (76 cases); Tauc gap 13% low and 23% (31 cases, and 1 with no value). Over amorphous materials of all sorts, they were 1% high and 2% for 50 bond lengths, and 1% high and 13% for 53 coordination numbers. No formation energy or thermal conductivity was compared.", "properties": {"density": {"bar": "met", "least_change_taken_as_resolved": "12%"}, "Young's modulus": {"bar": "missed, with an error in a change of 21% (23% among films), against a bar of 11% and 64% for predicting no change", "least_change_taken_as_resolved": "26%"}, "refractive index": {"bar": "missed, with an error in a change of 4.1% among films, against a bar of 3.5% and 19% for predicting no change", "least_change_taken_as_resolved": "7%"}, "dielectric constant κ": {"bar": "missed, with an error in a change of 37% (45% among films), against a bar of 15% and 90% for predicting no change", "least_change_taken_as_resolved": "57%"}, "Tauc gap": {"bar": "missed, with an error in a change of 23%, against a bar of 9% and 39% for predicting no change", "least_change_taken_as_resolved": "26%"}, "mean bond length": {"bar": "missed, with an error in a change of 2.7% among films, against a bar of 2% and 22% for predicting no change", "least_change_taken_as_resolved": "4%"}, "mean coordination number": {"bar": "missed, with an error in a change of 13% (15% among films), against a bar of 10% and 69% for predicting no change", "least_change_taken_as_resolved": "17%"}}}, "atoms_in_the_cell": {"Al": 9, "Hf": 10, "La": 11, "N": 4, "O": 60, "Zr": 8}, "density_g_per_cm3": 6.37, "youngs_modulus_gpa": 108.78, "mean_coordination": 6.0, "mean_bond_length_angstrom": 2.191, "formation_energy_ev_per_atom": -3.493, "static_dielectric_constant": 20.652, "refractive_index": 2.051, "tauc_gap_ev": 4.492, "bulk_modulus_gpa": 122.972, "shear_modulus_gpa": 40.212, "electronic_dielectric_constant": 4.072, "hse06_gap_between_levels_at_gamma_ev": 4.334, "failures": [], "structure_from_the_learned_potential": {"cubic_cell_side_angstrom": 11.178, "positions_angstrom": {"Al": [[10.791, 2.734, 2.462], [7.701, 9.075, 7.752], [3.917, 4.103, 10.814], [9.025, 9.379, 10.509], [0.935, 7.285, 3.871], [0.45, 0.511, 7.918], [4.999, 1.704, 4.069], [6.95, 0.79, 6.771], [6.324, 3.511, 8.319]], "Hf": [[5.758, 8.686, 0.706], [10.641, 10.339, 2.81], [3.632, 7.573, 5.608], [3.157, 2.134, 8.821], [4.357, 4.381, 5.889], [7.336, 6.53, 6.142], [6.867, 4.952, 0.028], [0.822, 3.548, 11.008], [2.627, 9.339, 9.125], [5.693, 10.708, 9.586]], "La": [[2.163, 7.249, 0.857], [3.773, 10.911, 6.321], [9.367, 3.671, 7.574], [7.42, 3.476, 3.264], [3.032, 10.351, 2.628], [8.688, 1.923, 10.467], [1.663, 5.598, 8.043], [10.633, 8.427, 6.707], [7.132, 9.852, 4.285], [5.016, 6.909, 8.902], [8.94, 6.908, 2.322]], "N": [[2.054, 1.229, 7.333], [9.683, 4.26, 2.793], [4.1, 5.786, 4.331], [6.518, 10.468, 7.786]], "O": [[1.285, 3.434, 1.862], [6.334, 1.124, 2.96], [6.372, 5.303, 1.988], [10.761, 1.621, 6.783], [5.77, 7.789, 5.153], [2.85, 3.688, 7.222], [10.77, 6.744, 8.368], [2.871, 3.444, 4.697], [9.083, 5.635, 6.31], [1.71, 6.049, 2.899], [7.055, 3.013, 0.87], [3.762, 6.083, 7.043], [6.191, 6.9, 11.013], [2.514, 7.362, 9.556], [7.233, 9.556, 10.694], [1.014, 0.193, 1.89], [6.992, 7.463, 7.982], [0.97, 9.938, 7.971], [7.509, 2.194, 7.679], [3.504, 9.275, 4.585], [8.314, 8.512, 6.108], [4.179, 2.385, 10.889], [10.587, 0.74, 9.329], [4.604, 8.979, 10.098], [8.732, 5.487, 0.26], [3.514, 5.117, 0.984], [5.716, 0.645, 5.495], [1.553, 7.43, 5.544], [6.221, 4.89, 7.04], [10.61, 2.238, 0.645], [6.575, 1.038, 10.487], [5.603, 3.193, 4.869], [0.618, 5.691, 0.009], [10.945, 10.639, 4.753], [1.636, 1.778, 10.319], [4.384, 2.746, 2.467], [2.483, 4.09, 9.773], [10.47, 6.762, 4.211], [5.267, 4.647, 9.822], [10.6, 4.042, 9.61], [4.981, 10.695, 1.025], [0.214, 2.743, 4.267], [3.652, 8.719, 7.364], [7.681, 3.999, 9.436], [9.857, 10.58, 0.397], [7.432, 6.028, 4.152], [8.275, 0.238, 5.692], [1.724, 9.783, 10.882], [0.337, 4.321, 6.434], [4.22, 7.937, 1.899], [9.162, 9.255, 8.716], [4.958, 2.443, 8.038], [3.481, 0.767, 4.176], [9.054, 9.22, 3.096], [3.766, 0.023, 9.016], [8.917, 3.133, 5.242], [9.786, 1.163, 2.953], [9.745, 7.903, 0.016], [6.773, 8.266, 2.409], [0.902, 8.705, 2.767]], "Zr": [[2.913, 4.282, 2.817], [10.253, 4.698, 4.647], [5.581, 6.684, 3.229], [10.167, 6.2, 10.214], [5.502, 1.565, 1.065], [9.848, 1.233, 5.011], [1.478, 2.701, 5.972], [0.505, 0.246, 11.102]]}}, "structure_relaxed_by_dft": {"cubic_cell_side_angstrom": 11.139, "positions_angstrom": {"Al": [[10.769, 2.713, 2.438], [7.665, 9.068, 7.724], [3.914, 4.067, 10.796], [8.998, 9.345, 10.475], [0.919, 7.284, 3.846], [0.432, 0.495, 7.89], [4.972, 1.705, 4.059], [6.913, 0.821, 6.761], [6.305, 3.524, 8.322]], "Hf": [[5.732, 8.648, 0.696], [10.579, 10.319, 2.77], [3.603, 7.533, 5.589], [3.148, 2.114, 8.782], [4.345, 4.339, 5.893], [7.296, 6.538, 6.119], [6.857, 4.927, 0.042], [0.831, 3.534, 10.967], [2.624, 9.292, 9.097], [5.661, 10.673, 9.564]], "La": [[2.132, 7.242, 0.837], [3.751, 10.856, 6.298], [9.335, 3.713, 7.521], [7.404, 3.466, 3.269], [3.003, 10.335, 2.594], [8.667, 1.925, 10.383], [1.645, 5.564, 8.034], [10.564, 8.36, 6.663], [7.074, 9.861, 4.241], [4.998, 6.855, 8.87], [8.883, 6.899, 2.303]], "N": [[2.035, 1.2, 7.296], [9.679, 4.259, 2.769], [4.068, 5.738, 4.313], [6.485, 10.458, 7.768]], "O": [[1.3, 3.407, 1.847], [6.308, 1.069, 2.971], [6.365, 5.283, 1.988], [10.716, 1.637, 6.772], [5.729, 7.738, 5.139], [2.835, 3.641, 7.212], [10.737, 6.717, 8.338], [2.898, 3.401, 4.68], [9.066, 5.68, 6.278], [1.667, 6.013, 2.906], [7.051, 2.995, 0.876], [3.738, 6.037, 7.013], [6.192, 6.864, 10.966], [2.521, 7.312, 9.528], [7.214, 9.532, 10.659], [1.0, 0.241, 1.888], [6.96, 7.462, 7.969], [0.972, 9.886, 7.954], [7.502, 2.207, 7.687], [3.505, 9.218, 4.528], [8.254, 8.512, 6.077], [4.148, 2.345, 10.88], [10.521, 0.707, 9.3], [4.586, 8.929, 10.058], [8.719, 5.452, 0.297], [3.528, 5.103, 0.991], [5.675, 0.656, 5.489], [1.53, 7.419, 5.522], [6.202, 4.9, 7.038], [10.576, 2.225, 0.628], [6.56, 1.046, 10.444], [5.614, 3.175, 4.877], [0.614, 5.66, 0.014], [10.894, 10.604, 4.73], [1.617, 1.751, 10.242], [4.414, 2.742, 2.478], [2.493, 4.066, 9.751], [10.408, 6.789, 4.188], [5.272, 4.571, 9.785], [10.594, 4.022, 9.547], [4.969, 10.642, 1.005], [0.224, 2.704, 4.228], [3.642, 8.671, 7.339], [7.696, 4.037, 9.4], [9.83, 10.521, 0.436], [7.398, 5.993, 4.144], [8.229, 0.269, 5.676], [1.74, 9.727, 10.877], [0.355, 4.324, 6.378], [4.188, 7.896, 1.87], [9.136, 9.226, 8.684], [4.961, 2.424, 8.006], [3.449, 0.77, 4.163], [8.99, 9.22, 3.085], [3.733, 0.008, 8.984], [8.9, 3.159, 5.214], [9.724, 1.167, 2.932], [9.713, 7.869, 0.027], [6.739, 8.232, 2.401], [0.884, 8.69, 2.729]], "Zr": [[2.918, 4.285, 2.822], [10.243, 4.718, 4.611], [5.542, 6.657, 3.216], [10.117, 6.161, 10.178], [5.513, 1.549, 1.074], [9.815, 1.233, 4.993], [1.479, 2.675, 5.934], [0.507, 0.233, 11.055]]}}, "run_times": ["melt and quench on the learned potential PET-MAD-S 1.6 (with VASP's single points, to correct its pressure), 6 runs (97 to 102 atoms): 3,882 to 5,061 s each on 4 vCPUs (Intel Xeon).", "r²SCAN+rVV10 relaxation in VASP, 6 runs (97 to 102 atoms): 356 to 609 s each on 16 vCPUs (AMD EPYC, Intel Xeon).", "r²SCAN response to a field in VASP, 4 runs (102 atoms): 2,538 to 3,317 s each on 16 vCPUs (AMD EPYC).", "r²SCAN+rVV10 force constants in VASP, 4 runs (102 atoms): 740 to 1,702 s each on 16 vCPUs (AMD EPYC).", "r²SCAN+rVV10 elastic constants in VASP, 6 runs (97 to 102 atoms): 1,021 to 2,567 s each on 16 vCPUs (AMD EPYC, Intel Xeon).", "HSE06 levels in VASP, 4 runs (102 atoms): 275 to 439 s each on 16 vCPUs (AMD EPYC).", "r²SCAN optical spectrum in VASP, 4 runs (102 atoms): 582 to 1,305 s each on 16 vCPUs (AMD EPYC, Intel Xeon)."]}